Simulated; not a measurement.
{"formula": "La2NiRhSn4", "space_group": "Amm2", "property": "optical response and colour of a metal", "method": {"name": "r²SCAN", "program": "our DFT code", "known_error": "In our tests on 21 metals, its reflectance near 633 nm missed the measured one by 4 percentage points in the median, but by 19 to 28 in copper, TiN and AuAl₂, and in an earlier test by 38 in VN."}, "notes": ["The spectrum is that of independent particles, without local fields or spin–orbit coupling. The free electrons' damping isn't calculated, but taken as 0.1 eV. The transitions between bands are smeared by 0.1 eV, and their lifetimes, which would smooth peaks and dips, are left out.", "A reflectance is a flat surface's at normal incidence, and the colour is that of its mirror reflection in daylight. They and ε are means over polarisations. The film is free-standing and has that mean ε, and the sunlight is AM1.5G. The sphere is far smaller than the wavelength, and a value for a range is a mean over photon energy.", "r²SCAN misplaces the f levels of La, so the transitions from or to them are unreliable.", "The lowest plasmon is taken as the first energy at which ε₁ rises through zero with an ε₂ under 2, or under 5 if that zero is sharp. The strongest peak of energy loss can lie far higher. Over 8 eV ε₁ often grazes zero, so the plasmon can be many eV wide, and another zero could have counted. Its energy hasn't been tested against measurement."], "structure": {"cell": {"a": 4.587, "b": 4.556, "c": 18.557}, "sites": [["La", "2a", 0, 0, 0], ["La", "2b", 0.5, 0, 0.222], ["Ni", "2a", 0, 0, 0.7915], ["Rh", "2b", 0.5, 0, 0.4293], ["Sn", "2a", 0, 0, 0.3579], ["Sn", "2a", 0, 0, 0.6584], ["Sn", "2b", 0.5, 0, 0.5672], ["Sn", "2b", 0.5, 0, 0.8566]], "relaxed_in": "r²SCAN", "starting_structure": "a calculated one from the Open Quantum Materials Database"}, "values": {"unscreened_plasma_energy_of_free_electrons_eV": 3.94, "least_unscreened_plasma_energy_over_polarisations_eV": 2.62, "polarisation_of_plasmon_and_onset": "along a", "lowest_plasmon_eV": 13.48, "interband_onset_eV": null, "reflectance_percent": {"450 nm": 43, "550 nm": 44, "633 nm": 48, "650 nm": 48}, "permittivity_at_633_nm": {"ε1": 1.3, "ε2": 16}, "interband_ε2": {"0.5 eV": 45, "0.75 eV": 29, "1 eV": 19, "1.25 eV": 17, "1.5 eV": 18, "2 eV": 15, "3 eV": 13, "5 eV": 8.9}, "colour_CIELAB": {"L*": 73, "a*": 2, "b*": 2, "C*": 3}, "sunlight_absorbed_by_an_opaque_piece_percent": 48, "daylight_through_a_10_nm_film_percent": 32, "width_of_hyperbolic_range_eV": 0.0, "absorption_of_a_small_sphere_in_water_um2_per_um3": {"400 to 700 nm": 16, "700 to 1350 nm": 7.5}, "mean_interband_ε2_from_800_to_2500_nm": 23}, "ground_state": {"method": "r²SCAN", "program": "our DFT code", "energy_above_hull_meV_per_atom": 0, "magnetic_order": "none"}, "repeats": [{"of": "a metal's optical spectrum", "report": ["Where the record gives no value, any figure that this repeat has for it isn't a value either.", "Optical spectrum by independent particles, in VASP with r²SCAN, on the structure that r²SCAN relaxed in our DFT code, without local fields or spin–orbit coupling. It takes from our DFT code what the highest bands add to ε₁. The free electrons' damping isn't calculated, but taken as 0.1 eV. VASP smears the transitions by 0.25 eV, against 0.1 in our DFT code, so more of the lowest ones' absorption can show at 0.5 eV.", "The free electrons' plasma energy is 3.94 eV (4.6 along a, 4.4 along b and 2.5 along c). The plasmon is given for light polarised along a, where the crystal conducts best. That polarisation's ε₁ first rises through zero at 1.97 eV, but with an ε₂ of 15 that is too damped to count as a plasmon. The lowest zero that is sharp, or has little loss, is the plasmon at 13.46 eV.", "The transitions between bands give a mean ε₂ of 49 at 0.5 eV, 22 at 1 eV, 15 at 2 eV, 13 at 3 eV and 9.3 at 5 eV. For light polarised along a, their ε₂ is already over 1 at 0.3 eV, the lowest energy that is looked at, so no onset is given. A clear window, in which it stays under 1 just above the plasmon, is looked for only where the plasmon lies under 5 eV.", "At 633 nm (1.96 eV) the mean ε is 1.7 + 15i, which carries no surface plasmon at this wavelength, so that the quality −ε₁/ε₂ counts as 0, and a flat surface reflects 47%, as a mean over polarisations. By axis it reflects 49% along a, 43% along b and 49% along c, a contrast of 6 points.", "It reflects 43% at 450 nm, 45% at 550 nm and 48% at 650 nm. In daylight that is a lightness L* of 73, with a* = 1 (red is positive and green negative) and b* = 2 (yellow is positive and blue negative), for a chroma of 2.", "An opaque piece absorbs 48% of sunlight (AM1.5G), and a free film 10 nm thick, with its ε averaged over directions, would pass 31% of daylight.", "A sphere of it in water, far smaller than the wavelength, has a cross-section for absorption, in μm² for each μm³, of 16 from 400 to 700 nm and 7.3 from 700 to 1350 nm, as means over photon energy. It has no strong, clear peak between 0.5 and 5 eV, but rises to 56 by 5 eV. The sphere's plasmon needs ε₁ near −3.5 and a small ε₂.", "From 800 to 2500 nm the transitions between bands give a mean ε₂ of 25. Within that range their ε₂ is 49 at 0.5 eV, 30 at 0.75 eV, 22 at 1 eV, 19 at 1.25 eV and 18 at 1.5 eV.", "From 3.32 eV to 4.73 eV, ε₁ is negative for one polarisation and positive for another, and that is the widest of several such stretches. But to count as hyperbolic it has to be larger in size than ε₂ in both, and no such range is 0.05 eV wide. Within that stretch it comes nearest at 4.51 eV, where ε is −1.3 + 11i along a, 1.2 + 10i along b and −0.73 + 10i along c.", "These values are from the mean of the spectra on several k-meshes, whose plasma energies are 3.9, 3.9 and 4.1 eV."]}], "notes_on_the_results": {"notes": ["The free electrons' plasma energy is 3.94 eV (4.5 along a, 4.4 along b and 2.6 along c). The plasmon is given for light polarised along a, where the crystal conducts best. That polarisation's ε₁ first rises through zero at 1.75 eV, but with an ε₂ of 16 that is too damped to count as a plasmon. The lowest zero that is sharp, or has little loss, is the plasmon at 13.48 eV.", "For light polarised along a, the ε₂ of the transitions between bands is already over 1 at 0.3 eV, the lowest energy that is looked at, so no onset is given. A clear window, in which it stays under 1 just above the plasmon, is looked for only where the plasmon lies under 5 eV.", "At 633 nm, by axis, ε is −0.47 + 15i along a, 2.1 + 13i along b and 2.5 + 18i along c. Depending on the polarisation, it reflects 50% along a, 44% along b and 50% along c, a contrast of 6 points.", "The absorption of a small sphere of it in water has no strong, clear peak between 0.5 and 5 eV, but rises to 59 μm² per μm³ by 5 eV. The sphere's plasmon needs ε₁ near −3.5 and a small ε₂.", "From 3.28 eV to 4.74 eV, ε₁ is negative for one polarisation and positive for another, and that is the widest of several such stretches. But to count as hyperbolic it has to be larger in size than ε₂ in both, and no such range is 0.05 eV wide. Within that stretch it comes nearest at 3.88 eV, where ε is −0.75 + 12i along a, 1.5 + 11i along b and −1.4 + 11i along c."]}, "run_times": {"this_property": ["Our DFT code, r²SCAN single point with independent-particle optics (8 atoms, 320 k-points, 160-point k-mesh for the optics, 147 bands, k·p interpolation between the k-points): 3.0 min on 4 vCPUs (AMD EPYC)."]}}